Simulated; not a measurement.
{"material": "Pbcn W₂C(101) on Cmcm TaB(001)", "family": "joints between two conductors", "design": {"substrate": "TaB", "film": "W2C", "fit": 1}, "method": "One abrupt interface between two stoichiometric slabs in vacuum, at 0 K, with the film strained to the substrate. Indices are on the axes of each space group's standard setting. Each crystal was relaxed beforehand in r²SCAN+rVV10 in VASP. The learned potential PET-MAD ranked its faces and endings, and with D3 chose the arrangement, and but for magnetic metals and some other magnets set the film's thinning and inner displacements and each slab's far face, which DFT holds as they are. r²SCAN+rVV10 in our DFT code (PAW, 480 eV, dipole correction) relaxed up to 6 Å on each side of the interface, and the same atoms of each slab alone, for up to three pairs of endings. The values are those of the pair with the highest work of separation less the cost of its two cuts, which is the potential's less what the bare slabs gain in DFT.", "check_against_measurements": {"summary": "The works were compared with published values for 30 pairs. The 6 pairs of solid elements, whose values rest on estimated surface energies, were 0.27 J/m² off (root mean square), but the 24 of a metal on a carbide, nitride or boride, mostly measured as liquid drops and then raised by 28% (the median by which the solid metals' calculated surface energies exceed their liquids' measured surface tensions), were 1.3 J/m² too high on average, and their differences hardly beat predicting none (1.15 against 1.26 J/m²). The work functions of 41 faces, nearly all of elements, were 0.31 eV off, and 0.11 eV too low on average. Works between other compounds, and the distance, are unchecked. About a fifth of the library was added after this comparison: most of its magnets, ordered alloys and semimetals, every crystal of over 24 atoms, and those with Pr, Nd or a noble gas.", "properties": {"work of separation": {"bar": "missed, with an error in a change of 1.18 J/m², against a bar of 0.45 and 1.44 for predicting no change", "least_change_taken_as_resolved": "1.45 J/m²"}, "contact potential": {"bar": "missed, with an error in a change of 0.41 eV, against a bar of 0.30 and 0.82 for predicting no change", "least_change_taken_as_resolved": "0.45 eV"}}}, "warnings": ["Nothing tests how far the two crystals would react in time, or whether this interface could be grown. Other faces, endings or oxygen contents can give very different values."], "caution": "Some of these results are doubtful; see the notes after them.", "substrate": {"formula": "TaB", "space_group": "Cmcm", "lattice_lengths_A": [3.273, 8.664, 3.15], "face": "(001)", "cells_in_the_ending": 1, "outer_planes_before_relaxing": "TaB, TaB at 1.6 Å", "on_the_relaxed_bare_face": "each element's outermost atom lies at a depth of 0.0 Å for Ta and 0.0 Å for B", "bare_work_function_eV": 3.69}, "film": {"formula": "W2C", "space_group": "Pbcn", "lattice_lengths_A": [4.705, 6.063, 5.194], "face": "(101)", "cells_in_the_ending": 1, "outer_planes_before_relaxing": "W, W₂ at 1.2 Å, WC₂ at 1.5 Å, W at 1.7 Å (the cut goes through a plane of W₂, and leaves it partly filled, with W)", "on_the_relaxed_bare_face": "each element's outermost atom lies at a depth of 0.0 Å for W and 0.7 Å for C", "note": "The lattice lengths are the unstrained crystal's, and the bare levels the strained film's.", "bare_work_function_eV": 4.28}, "fit": "2 cells of W₂C(101) on 6 of TaB(001), with [1-1-1] along [510], in 85.1 Å² and 180 atoms; the film is strained by +1.0% and −0.9% in the plane and +0.0% along its normal", "values": {"work_of_separation_J_per_m2": 5.22, "shortest_distance_across_A": 2.2, "contact_potential_eV": 0.59}, "standard_errors": {"work_of_separation_J_per_m2": 0.11, "contact_potential_eV": 0.11, "shortest_distance_across_A": 0.27}, "definitions": {"work_of_separation_J_per_m2": "The energy to part the interface into two relaxed slabs, with the film still strained.", "shortest_distance_across_A": "The shortest distance between an atom of the substrate and one of the film.", "contact_potential_eV": "The film's work function less the substrate's, on the bare faces that join.", "standard_errors": "Rough allowances for tied endings, a field in a slab, charge in r²SCAN's bands or a semimetal's gap on the k-mesh. They aren't statistical, and leave out the method's own error."}, "search": ["the learned potential PET-MAD, with D3's dispersion, relaxed 96 placings of 3 pairs of endings, and has a work of separation of 5.69 J/m² for this one", "TaB ends, before relaxing and in one cell of its face, in TaB, TaB at 1.6 Å", "W₂C ends, before relaxing and in one cell of its face, in W, W₂ at 1.2 Å, WC₂ at 1.5 Å, W at 1.7 Å (the cut goes through a plane of W₂, and leaves it partly filled, with W)"], "other_endings": ["in the same DFT with W₂C ending in W₂, WC₂ at 0.4 Å, W at 0.6 Å, W₂ at 1.8 Å, which ranks 0.14 J/m² behind: contact potential +0.82 eV and work of separation 5.01 J/m², with a bare work function of 4.51 eV for W₂C and C–B nearest across (its joined cell's furthest atom, of W, moved 1.54 Å; less sure, for a rearranged joined cell)", "in the same DFT with W₂C ending in WC₂, W₂ at 0.5 Å, W₂ at 1.7 Å, WC₂ at 2.1 Å (the cut goes through a plane of W₂C₂, and leaves it partly filled, with WC₂), which ranks 0.84 J/m² behind: contact potential +0.89 eV and work of separation 4.39 J/m², with a bare work function of 4.58 eV for W₂C and C–B nearest across (its joined cell's furthest atom, of C, moved 0.61 Å)", "another pair of endings ties with the first, in this ranking or in the potential's alone, so its values could have come first"], "bonding": "shortest distance across 2.20 Å (W–B, the film's atom first); contacts within 1.17 times their covalent radii and 0.7 Å of both atoms' shortest: W–B 10.6 per nm² at 2.20–2.69 Å, C–Ta 3.5 per nm² at 2.28–2.46 Å, W–Ta 16.5 per nm² at 2.57–3.12 Å", "structure": {"cell_A": [[8.182, 4.332, 0.0], [-3.273, 8.664, 0.0], [0.0, 0.0, 38.4]], "symbols": "Ta B Ta B Ta B Ta B Ta B Ta B Ta B Ta B Ta B Ta B Ta B Ta B Ta B Ta B Ta B Ta B Ta B Ta B Ta B Ta B Ta B Ta B Ta B Ta B Ta B Ta B Ta B Ta B Ta B Ta B Ta B Ta B Ta B Ta B Ta B Ta B Ta B Ta B Ta B Ta B Ta B Ta B Ta B Ta B Ta B Ta B Ta B Ta B W C C W W W W C C W W W W C C W W W W C C W W W W C C W W W W C C W W W W C C W W W W C C W W W W C C W W W W C C W W W W C C W W W W C C W W W W C C W W W W C C W W W", "substrate_atoms": 96, "positions_from_the_learned_potential_A": [[1.64, 5.53, 7.22], [1.64, 8.24, 7.27], [0.0, 7.4, 8.71], [-0.0, 4.88, 8.79], [1.64, 5.59, 10.33], [1.64, 8.14, 10.34], [-0.0, 7.4, 11.91], [0.0, 4.85, 11.91], [1.64, 5.58, 13.48], [1.63, 8.14, 13.47], [-0.02, 7.4, 15.04], [-0.01, 4.83, 15.04], [1.62, 5.54, 16.61], [1.59, 8.1, 16.55], [-0.04, 7.27, 18.21], [-0.0, 4.83, 18.11], [3.27, 9.86, 7.22], [6.55, 3.91, 7.27], [4.91, 3.07, 8.71], [1.64, 9.21, 8.79], [3.27, 9.92, 10.33], [6.55, 3.81, 10.34], [4.91, 3.07, 11.91], [1.64, 9.19, 11.91], [3.27, 9.93, 13.47], [6.55, 3.81, 13.48], [4.91, 3.09, 15.08], [1.62, 9.17, 15.02], [3.28, 9.95, 16.58], [6.58, 3.82, 16.62], [4.99, 3.28, 18.35], [1.63, 9.03, 18.01], [0.0, 9.86, 7.22], [3.27, 3.91, 7.27], [1.64, 3.07, 8.71], [-1.64, 9.21, 8.79], [-0.0, 9.92, 10.33], [3.27, 3.81, 10.34], [1.64, 3.07, 11.91], [-1.64, 9.19, 11.91], [-0.0, 9.93, 13.48], [3.27, 3.8, 13.49], [1.64, 3.07, 15.09], [-1.64, 9.18, 15.06], [0.01, 9.94, 16.64], [3.27, 3.8, 16.7], [1.59, 3.11, 18.4], [-1.59, 9.16, 18.17], [4.91, 5.53, 7.22], [4.91, 8.24, 7.27], [3.27, 7.4, 8.71], [3.27, 4.88, 8.79], [4.91, 5.59, 10.33], [4.91, 8.14, 10.34], [3.27, 7.4, 11.91], [3.27, 4.85, 11.91], [4.91, 5.59, 13.48], [4.92, 8.14, 13.47], [3.27, 7.4, 15.03], [3.28, 4.84, 15.06], [4.91, 5.61, 16.64], [4.92, 8.12, 16.6], [3.23, 7.34, 18.03], [3.22, 4.9, 18.23], [-1.64, 5.53, 7.22], [-1.64, 8.24, 7.27], [4.91, 11.73, 8.71], [4.91, 9.21, 8.79], [-1.64, 5.59, 10.33], [-1.64, 8.14, 10.34], [4.91, 11.73, 11.91], [4.91, 9.19, 11.91], [-1.64, 5.59, 13.47], [-1.64, 8.15, 13.48], [4.92, 11.75, 15.06], [4.91, 9.17, 15.02], [-1.64, 5.58, 16.61], [-1.64, 8.13, 16.65], [4.87, 11.73, 18.3], [4.94, 9.21, 18.04], [0.0, 1.2, 7.22], [0.0, 3.91, 7.27], [6.55, 7.4, 8.71], [6.55, 4.88, 8.79], [-0.0, 1.26, 10.33], [-0.0, 3.81, 10.34], [6.55, 7.4, 11.91], [6.55, 4.85, 11.91], [0.0, 1.26, 13.48], [0.0, 3.8, 13.49], [6.55, 7.4, 15.07], [6.56, 4.87, 15.05], [0.03, 1.29, 16.67], [-0.03, 3.75, 16.7], [6.52, 7.48, 18.47], [6.59, 4.89, 18.04], [-0.66, 2.5, 30.97], [-1.4, 4.38, 31.18], [6.93, 4.9, 31.03], [0.42, 5.24, 30.62], [5.84, 10.36, 30.49], [5.37, 5.5, 29.58], [2.6, 6.65, 29.46], [4.51, 7.4, 29.38], [1.85, 4.7, 29.25], [3.55, 9.22, 29.06], [6.41, 8.17, 29.03], [3.33, 4.3, 27.82], [2.93, 11.88, 27.77], [5.27, 5.1, 27.54], [-0.24, 3.45, 27.54], [7.22, 5.84, 27.26], [4.37, 6.97, 27.2], [6.55, 8.44, 26.08], [3.69, 9.55, 26.05], [5.64, 10.33, 25.78], [2.94, 7.63, 25.78], [2.24, 5.69, 25.5], [5.11, 4.64, 25.48], [4.47, 7.2, 24.35], [7.34, 6.17, 24.25], [6.39, 8.0, 23.95], [6.59, 4.22, 24.05], [0.17, 4.4, 23.68], [5.52, 9.88, 23.71], [5.2, 4.89, 22.61], [2.35, 5.96, 22.49], [4.33, 6.77, 22.29], [4.1, 10.55, 22.35], [3.38, 8.61, 22.15], [6.27, 7.59, 21.81], [5.57, 10.09, 20.83], [0.15, 4.69, 20.52], [5.08, 4.43, 20.44], [-0.41, 2.7, 20.27], [7.01, 5.14, 20.18], [4.19, 6.27, 20.26], [3.29, 9.51, 19.45], [1.79, 9.0, 30.97], [1.05, 10.88, 31.18], [1.2, 7.06, 31.03], [2.87, 11.74, 30.62], [3.38, 3.86, 30.49], [-0.36, 7.67, 29.58], [0.14, 0.15, 29.46], [-1.22, 9.56, 29.38], [4.31, 11.19, 29.25], [1.1, 2.73, 29.06], [0.68, 10.33, 29.03], [-2.39, 6.46, 27.82], [0.47, 5.39, 27.77], [-0.46, 7.27, 27.54], [2.22, 9.95, 27.54], [1.5, 8.01, 27.26], [-1.36, 9.14, 27.2], [0.82, 10.61, 26.08], [1.24, 3.06, 26.05], [3.18, 3.83, 25.78], [0.48, 1.13, 25.78], [4.69, 12.19, 25.5], [-0.62, 6.8, 25.48], [-1.31, 9.33, 24.38], [1.58, 8.29, 24.34], [0.61, 10.2, 24.11], [0.88, 6.34, 24.01], [2.59, 10.93, 23.87], [2.98, 3.43, 23.69], [-0.53, 6.99, 22.58], [4.77, 12.48, 22.58], [-1.5, 8.88, 22.35], [1.57, 4.06, 22.1], [0.86, 2.12, 21.86], [0.36, 9.77, 22.15], [3.11, 3.78, 20.67], [2.57, 11.32, 21.1], [-0.64, 6.58, 20.4], [1.83, 9.35, 20.85], [1.38, 7.43, 20.49], [-1.66, 8.35, 20.32], [0.21, 9.97, 19.48]], "relaxed_positions_A": [[1.64, 5.53, 7.22], [1.64, 8.24, 7.27], [0.0, 7.4, 8.71], [-0.0, 4.88, 8.79], [1.64, 5.59, 10.33], [1.64, 8.14, 10.34], [0.0, 7.4, 11.91], [0.0, 4.85, 11.91], [1.63, 5.58, 13.48], [1.63, 8.15, 13.47], [-0.01, 7.4, 15.04], [-0.01, 4.84, 15.03], [1.6, 5.54, 16.62], [1.58, 8.1, 16.55], [-0.05, 7.28, 18.24], [-0.0, 4.82, 18.15], [3.27, 9.86, 7.22], [6.55, 3.91, 7.27], [4.91, 3.07, 8.71], [1.64, 9.21, 8.79], [3.27, 9.92, 10.33], [6.55, 3.81, 10.34], [4.91, 3.07, 11.91], [1.64, 9.19, 11.91], [3.27, 9.93, 13.47], [6.54, 3.82, 13.49], [4.91, 3.09, 15.08], [1.63, 9.18, 15.01], [3.29, 9.94, 16.58], [6.57, 3.83, 16.63], [4.98, 3.22, 18.32], [1.64, 9.1, 17.99], [0.0, 9.86, 7.22], [3.27, 3.91, 7.27], [1.64, 3.07, 8.71], [-1.64, 9.21, 8.79], [-0.0, 9.92, 10.33], [3.27, 3.81, 10.34], [1.64, 3.07, 11.91], [-1.64, 9.19, 11.91], [-0.01, 9.92, 13.48], [3.27, 3.81, 13.5], [1.64, 3.07, 15.09], [-1.64, 9.19, 15.06], [0.0, 9.94, 16.63], [3.28, 3.8, 16.71], [1.64, 3.1, 18.36], [-1.57, 9.18, 18.19], [4.91, 5.53, 7.22], [4.91, 8.24, 7.27], [3.27, 7.4, 8.71], [3.27, 4.88, 8.79], [4.91, 5.59, 10.33], [4.91, 8.14, 10.34], [3.27, 7.4, 11.91], [3.27, 4.85, 11.91], [4.9, 5.59, 13.49], [4.91, 8.15, 13.48], [3.27, 7.4, 15.03], [3.28, 4.85, 15.07], [4.91, 5.61, 16.68], [4.92, 8.12, 16.63], [3.18, 7.34, 18.05], [3.2, 4.87, 18.27], [-1.64, 5.53, 7.22], [-1.64, 8.24, 7.27], [4.91, 11.73, 8.71], [4.91, 9.21, 8.79], [-1.64, 5.59, 10.33], [-1.64, 8.14, 10.34], [4.91, 11.73, 11.91], [4.91, 9.19, 11.91], [-1.64, 5.59, 13.47], [-1.64, 8.15, 13.48], [4.92, 11.75, 15.06], [4.92, 9.18, 15.02], [-1.64, 5.58, 16.62], [-1.64, 8.12, 16.65], [4.87, 11.75, 18.3], [4.97, 9.24, 18.08], [0.0, 1.2, 7.22], [0.0, 3.91, 7.27], [6.55, 7.4, 8.71], [6.55, 4.88, 8.79], [-0.0, 1.26, 10.33], [-0.0, 3.81, 10.34], [6.55, 7.4, 11.91], [6.55, 4.85, 11.91], [-0.01, 1.26, 13.48], [-0.0, 3.81, 13.49], [6.55, 7.4, 15.08], [6.55, 4.88, 15.06], [0.02, 1.29, 16.66], [-0.04, 3.74, 16.71], [6.55, 7.49, 18.49], [6.6, 4.9, 18.08], [-0.67, 2.45, 31.0], [-1.41, 4.33, 31.21], [6.92, 4.84, 31.06], [0.41, 5.19, 30.65], [5.83, 10.31, 30.52], [5.36, 5.45, 29.61], [2.59, 6.6, 29.49], [4.5, 7.34, 29.41], [1.84, 4.64, 29.28], [3.54, 9.17, 29.09], [6.4, 8.12, 29.06], [3.32, 4.25, 27.85], [2.92, 11.83, 27.8], [5.26, 5.05, 27.57], [-0.25, 3.4, 27.57], [7.21, 5.79, 27.29], [4.36, 6.92, 27.23], [6.54, 8.39, 26.11], [3.68, 9.5, 26.08], [5.63, 10.28, 25.81], [2.93, 7.58, 25.81], [2.23, 5.64, 25.53], [5.1, 4.58, 25.51], [4.46, 7.15, 24.35], [7.32, 6.12, 24.32], [6.38, 7.97, 24.0], [6.58, 4.17, 24.08], [0.17, 4.36, 23.73], [5.48, 9.85, 23.74], [5.2, 4.86, 22.63], [2.34, 5.92, 22.54], [4.31, 6.71, 22.3], [4.1, 10.52, 22.33], [3.38, 8.58, 22.16], [6.23, 7.57, 21.91], [5.56, 10.08, 20.83], [0.16, 4.62, 20.58], [5.05, 4.39, 20.49], [-0.45, 2.66, 20.37], [6.99, 5.1, 20.26], [4.15, 6.24, 20.24], [3.27, 9.49, 19.46], [1.78, 8.95, 31.0], [1.04, 10.82, 31.21], [1.19, 7.01, 31.06], [2.86, 11.69, 30.65], [3.37, 3.81, 30.52], [-0.37, 7.61, 29.61], [0.13, 0.1, 29.49], [-1.23, 9.51, 29.41], [4.3, 11.14, 29.28], [1.09, 2.67, 29.09], [0.67, 10.28, 29.06], [-2.4, 6.41, 27.85], [0.46, 5.33, 27.8], [-0.47, 7.22, 27.57], [2.21, 9.89, 27.57], [1.49, 7.96, 27.29], [-1.37, 9.09, 27.23], [0.81, 10.55, 26.11], [1.23, 3.01, 26.08], [3.17, 3.78, 25.81], [0.47, 1.08, 25.81], [4.68, 12.13, 25.53], [-0.63, 6.75, 25.51], [-1.3, 9.3, 24.41], [1.58, 8.24, 24.34], [0.61, 10.15, 24.14], [0.88, 6.3, 24.04], [2.61, 10.87, 23.89], [2.98, 3.37, 23.73], [-0.51, 6.96, 22.55], [4.74, 12.45, 22.61], [-1.5, 8.84, 22.38], [1.55, 4.02, 22.13], [0.82, 2.07, 21.98], [0.37, 9.73, 22.17], [3.08, 3.7, 20.69], [2.55, 11.26, 21.12], [-0.62, 6.57, 20.41], [1.81, 9.28, 20.85], [1.43, 7.35, 20.5], [-1.7, 8.34, 20.33], [0.23, 9.93, 19.51]], "largest_force_eV_per_A": 0.051}, "notes_on_the_results": {"warnings": ["The joined cell has rearranged, moving an atom of W in W₂C by 3.5 Å, and another search could end elsewhere."]}, "run_times": ["structure search with the learned potential PET-MAD and D3 (180 atoms): 493 s on 16 vCPUs (Intel Xeon).", "r²SCAN+rVV10 relaxation of a slab in our DFT code, 7 runs (84 to 180 atoms): 99 to 664 s each on 16 vCPUs (AMD EPYC).", "r²SCAN+rVV10 single point of a slab in our DFT code, 3 runs (180 atoms): 200 to 344 s each on 60 vCPUs (AMD EPYC, Intel Xeon).", "r²SCAN+rVV10 single point of a slab in our DFT code, 4 runs (84 to 96 atoms): 39 to 51 s each on 16 vCPUs (AMD EPYC)."]}